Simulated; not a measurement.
{"formula": "CuRhS2", "space_group": "P2_1/m", "property": "electric field gradients and quadrupole couplings", "method": {"name": "r²SCAN", "program": "dft", "known_error": "In our tests on 74 crystals, 83 quadrupole couplings of various elements lay typically 10% from the measured ones, and within 25% four times in five, though small ones can be far off."}, "notes": ["The gradients are for atoms at rest. Vzz is the tensor's principal value of largest size. A coupling is the size of eQVzz/h, for the isotope's tabulated quadrupole moment Q (Stone, IAEA, INDC(NDS)-0833, 2021). A site's number counts its element's sites in the structure's order.", "The remaining notes are on the crystal's structure and ground state.", "r²SCAN puts Cu's and Ag's filled d levels too high, so such a compound's gap is typically 0.6 to 1.1 eV too narrow, and can close."], "caution": "Some of these results are doubtful; see the notes after them.", "structure": {"cell": {"a": 6.137, "b": 3.543, "c": 6.939, "beta": 107.12}, "sites": [["Cu", "2e", 0.1854, 0.25, 0.003], ["Rh", "2e", 0.7501, 0.25, 0.4913], ["S", "2e", 0.1352, 0.25, 0.684], ["S", "2e", 0.3475, 0.25, 0.3221]], "relaxed_in": "r²SCAN", "starting_structure": "a calculated one from the Alexandria database"}, "values": {"sites": {"Cu": {"Vzz_1e21_V_per_m2": -9.64, "asymmetry": 0.11, "Vzz_axis": "towards a neighbouring S", "isotope": "63Cu", "quadrupole_coupling_size_MHz": 51.3, "highest_NQR_line_MHz": 25.7}, "Rh": {"Vzz_1e21_V_per_m2": 4.85, "asymmetry": 0.06}, "S1": {"Vzz_1e21_V_per_m2": -1.06, "asymmetry": 0.86, "isotope": "33S", "quadrupole_coupling_size_MHz": 1.78, "highest_NQR_line_MHz": 0.996}, "S2": {"Vzz_1e21_V_per_m2": -0.79, "asymmetry": 0.59, "isotope": "33S", "quadrupole_coupling_size_MHz": 1.33, "highest_NQR_line_MHz": 0.701}}}, "ground_state": {"method": "r²SCAN", "program": "dft", "energy_above_hull_meV_per_atom": 44, "magnetic_order": "none"}, "notes_on_the_results": {"notes": ["By Löwdin's projections, Cu's d orbitals hold 9.75 electrons, and dxy + dx²−y² − (dxz + dyz)/2 − dz² is +0.17, with z along the axis of Vzz. These counts move charge from anions to cations, so they compare only between sites with like neighbours, and to about 0.03 electron. A positive imbalance makes Vzz more positive, but uneven p orbitals, which aren't counted, often outweigh it.", "Where the asymmetry is near 1, Vzz's sign and axis say little."]}, "run_times": {"this_property": ["r²SCAN single point with electric field gradients (8 atoms, 270 k-points): 17 s on 4 vCPUs (AMD EPYC).", "r²SCAN single point (8 atoms, 270 k-points): 23 s on 4 vCPUs (AMD EPYC).", "Together these used 2.7 vCPU-minutes."]}}